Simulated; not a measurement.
{"property": "binding of a point defect to a dislocation", "host": "GaAs", "host_structure": "zinc-blende", "dislocation": "Lomer edge dislocation", "burgers_vector": "1/2⟨110⟩, 4.01 Å long", "line": "⟨110⟩", "glide_plane": "{001}", "core": "Ga core", "form": "5/7 ring (rings as seen along the line)", "defect": "Ge in place of As", "series": ["Substitutes for As, and its vacancy, at the Lomer edge dislocation (Ga core) in GaAs, by defect", "Ge in place of As at the dislocations of GaAs, by dislocation"], "definition": "The defect's energy in the perfect crystal less that at its best place found at the core, each over the same cell without it, so that a positive value means attraction. The defect is defined by the atoms added and removed, and may take any shape. The main value has the Fermi level 47% of the way up each method's own gap, which is about as near to the middle as the clean cores stay neutral in HSE06, and on each side the charge that HSE06 makes stable there, among those found. The cores' own bands keep their filling.", "cell": "A periodic cell of 560 atoms, 16.0 Å long along the line, has two straight dislocations of opposite sign. Each lies 20 Å from the nearest other, and the cell was strained to cancel its mean stress, except along the line. The two cores are chemically unlike, and can carry opposite charges, which shifts each one's electrostatic potential. One dislocation takes the defect.", "method": "Plane-wave PAW DFT in our DFT code, at 0 K, with no vibrations or spin–orbit coupling. Every run has a cutoff of 330 eV (the middle of its fade, and below the program's default for many elements), with our DFT code's larger frozen core for As, and Gaussian smearing of 0.01 eV. r²SCAN relaxed the structures, at its own lattice. The values in HSE06 and a dielectric-dependent r²SCAN hybrid (8.6% exact exchange, which is 1/ε∞ in r²SCAN) are single points on those. Each supercell's energy follows our DFT code's search for lower electronic states, magnetic ones included. The reference is a perfect supercell of 576 atoms with the same length along the line. Forces are under 0.02 eV/Å, at the k-point (¼, ¼, ¼). Charged cells have Kumagai and Oba's correction, with r²SCAN's static permittivity (a mean of 13.7), and the two cells are aligned by the potential at the atoms farthest from the cores. A charge counts only where our own test finds its carriers bound to the defect, and not spread through the cell or along a core. A carrier that only a hybrid's own relaxation would trap is missed.", "search": "At the core the learned potential PET-MAD made 55 relaxations, from unlike sites and from random leaps. At each charge of the main search another learned potential relaxed 35 starts. DFT relaxed 24 structures: the lowest of those and some sites picked for their strain or bonding, and at other charges its own lowest and some with a bond opened. The perfect crystal was searched likewise, with 3 in DFT.", "known_errors": "This kind of calculation missed its small check against measurements. In Si, r²SCAN binds neutral O 44% and neutral B 90% more strongly than measured, and neutral Au 53% more weakly, though measurements average over sites. A weaker check of sites, mostly against images of nitride alloys, passed with 9 of 10: in eight cases in GaN, AlN and diamond (four from one experiment) r²SCAN puts the solute on the observed side of the core, as its size alone would, and in GaN it picks the dislocation that gathers more Al, but not the one that gathers more Mg. Binding energies in other hosts, and the charge levels, are unchecked. In 15 repeats, a cell with 1.8 times the atoms changed r²SCAN's binding by 0.025 eV (3%) on average, and by up to 0.08 eV (20%) for a charged dopant in GaAs. In 5, a longer line changed it by 0.016 eV (1%) on average. In 29 random cases, two searches from different seeds, one twice as wide and neither with exchanges of atoms, gave main values within 0.05 eV in 25. For a vacancy and an interstitial in SiC they differed by 0.6 and 0.7 eV (19 and 66%). In 6 cases the energy at some charge differed by over 0.1 eV, so the other charges and the levels are less sure. On 67 bindings in 14 semiconductors, r²SCAN in VASP differed by 0.024 eV (2%) on average, and at most by 0.18 eV (43%), for Cu in InP. That leaves out five in which VASP ended in another spin state, and those in which it gave no value. In 58 tests of r²SCAN, PBEsol and RPBE on small cells, these settings gave forces within 0.5% of those at 600 eV with the default cores.", "doubts": ["A charged defect's binding here includes the electrostatic potential of a charged line, which depends on the distance to the other core, and in a real crystal on its screening.", "Some of these results are doubtful; see the notes after them."], "charge": {"at_the_core": -1, "in_the_perfect_crystal": -1}, "binding_energy_eV": {"r²SCAN": 0.27, "HSE06": 0.31, "dielectric-dependent r²SCAN hybrid": 0.27}, "agreement": "All find attraction. They span 0.04 eV, or 14% of their mean size.", "by_charge": {"+3": {"r²SCAN at the core": "leaves holes in a band", "r²SCAN in the perfect crystal": "not calculated"}, "+1": {"r²SCAN at the core": "4 Ga at 2.43–2.50 Å, 0.0 μB, but not stable while the clean core is neutral, so the core itself may hold these carriers", "r²SCAN in the perfect crystal": "leaves holes in a band"}, "0": {"r²SCAN at the core": "4 Ga at 2.41–2.51 Å, 1.0 μB, but not stable while the clean core is neutral, so the core itself may hold these carriers", "r²SCAN in the perfect crystal": "leaves holes in a band"}, "−1": {"r²SCAN at the core": "4 Ga at 2.48–2.60 Å, 0.0 μB", "r²SCAN in the perfect crystal": "4 Ga at 2.40 Å, 0.0 μB", "binding_eV": {"r²SCAN": 0.27, "HSE06": 0.31}}}, "charge_levels": {"about": "Transitions between the charges that count, in eV above the perfect crystal's valence edge, so with no shallow, hydrogen-like ones. HSE06 has only the charges that r²SCAN makes stable in or near its gap, at the core or in the crystal. The core's are given only within the window in which the clean core stays neutral, as judged by the clean array's bands and by opening a bond to trap two carriers.", "r²SCAN": {"crystal's_gap": 0.96, "in_the_perfect_crystal": "none found", "window": [0.24, 0.37], "at_the_core": "none found", "binding_eV_with_the_Fermi_level_at_the_window's_ends": [0.27, 0.27]}, "HSE06": {"crystal's_gap": 1.36, "in_the_perfect_crystal": "none found", "window": [0.28, 0.69], "at_the_core": "none found", "binding_eV_with_the_Fermi_level_at_the_window's_ends": [0.31, 0.31]}}, "by_place": {"about": "r²SCAN's binding at each unlike place that it relaxed, with the charge −1 there and in the perfect crystal. ", "columns": ["x from the core's middle (Å)", "y", "the clean site's volume (% over the crystal's)", "nearest atoms", "binding (eV)"], "rows": [[0.0, 2.7, 23.7, "4 Ga at 2.48–2.60 Å", 0.27], [-4.4, 3.1, 4.9, "4 Ga at 2.42–2.52 Å", 0.06], [9.8, -8.3, -0.1, "4 Ga at 2.38–2.41 Å", 0.02, "between the dislocations"], [-6.9, 0.3, 1.8, "4 Ga at 2.37–2.50 Å", -0.03], [-2.8, 0.1, 2.6, "4 Ga at 2.37–2.51 Å", -0.17], [-5.5, -2.6, -0.9, "4 Ga at 2.35–2.44 Å", -0.21], [0.0, -5.8, -7.2, "4 Ga at 2.33–2.36 Å", -0.62]]}, "structures_in_r²SCAN": {"about": "Of the main states. Atoms are given in Å from the guest, with z along the line, and at the core y normal to {001}. The crystal's nearest neighbours are 2.45 Å apart. A Löwdin charge depends on its basis, and suits only a comparison of the two places.", "clean_core": {"period_ang": 4.01, "in_8.02_ang_of_line": {"rings_of_3_4_5_or_7_atoms": {"5": 4, "7": 4}, "atoms_without_their_four_usual_neighbours": {"Ga bonded to 3 As and 1 Ga": 4}}, "shortest_and_longest_bonds_ang": {"Ga–As": [2.37, 2.71], "Ga–Ga": [2.43, 2.44]}, "least_and_greatest_bond_angle_deg": [98, 133]}, "at_the_core": {"ang_from_the_core's_middle": 2.7, "side": "away from the extra half-plane (stretched)", "clean_site's_Voronoi_volume_percent_over_the_crystal's": 23.7, "clean_site's_neighbours": {"Ga": 4}, "electron's_potential_energy_at_the_clean_site_over_the_far_atoms'_eV": -0.01, "nearest_atoms": "4 Ga at 2.48–2.60 Å", "ang_off_its_site": 0.02, "host_atoms_that_moved_over_0.3_bonds": 0, "Lowdin_charge_e": -0.11, "moment_added_to_the_cell_muB": 0.0, "charge_correction_eV": 0.05, "atoms": ["Ge 0.00 0.00 0.00", "Ga 0.00 1.51 -1.97", "Ga 0.00 1.51 1.97", "Ga -2.33 -1.16 0.00", "Ga 2.33 -1.16 0.00", "As 0.00 0.02 -4.02", "As 0.00 0.02 4.02", "As -2.03 3.12 -2.01", "As 2.03 3.12 2.01", "As -2.03 3.12 2.01", "As 2.03 3.12 -2.01", "As 2.88 -2.56 1.99", "As -2.88 -2.56 -1.99", "As 2.88 -2.56 -1.99", "As -2.88 -2.56 1.99", "As -4.35 0.35 0.00", "As 4.35 0.35 0.00"]}, "in_the_perfect_crystal": {"nearest_atoms": "4 Ga at 2.40 Å", "ang_off_its_site": 0.0, "host_atoms_that_moved_over_0.3_bonds": 0, "Lowdin_charge_e": -0.16, "moment_added_to_the_cell_muB": 0.0, "charge_correction_eV": 0.05, "atoms": ["Ge 0.00 0.00 0.00", "Ga -1.13 0.80 1.96", "Ga -1.13 0.80 -1.96", "Ga 2.26 0.80 0.00", "Ga 0.00 -2.40 0.00", "As -0.01 0.01 4.01", "As -0.01 0.01 -4.01", "As 1.15 -3.28 2.00", "As 2.33 3.27 0.00", "As 3.48 0.01 2.00", "As -2.31 -3.28 0.00", "As -3.47 0.01 -2.02", "As -3.47 0.01 2.01", "As -1.16 3.27 2.01", "As 3.48 0.01 -2.00", "As -1.16 3.27 -2.02", "As 1.15 -3.28 -2.00"]}}, "notes_on_the_results": {"doubts": ["In r²SCAN the clean cell would itself take up charge at that Fermi level, so the neutral line isn't the true reference there.", "So whatever happens over about 5 Å from a core may owe more to the cell than to a lone dislocation."]}, "run_times": ["r²SCAN relaxation of the host alone in the dipole's cell, with a search for lower electronic states, in our DFT code (560 atoms): 49 s on one H200.", "a search of a defect's sites and shapes, with the learned potential PET-MAD, 2 runs (560 to 576 atoms): 152 to 234 s each on 16 vCPUs (Intel Xeon).", "r²SCAN relaxation of the defect in the dipole's cell, with a search for lower electronic states, in our DFT code, 24 runs (560 atoms): 46 to 111 s each on one H100.", "relaxations with a learned potential, and not DFT, 7 runs (560 to 576 atoms): 3 to 13 s each on one shared H100.", "HSE06 single point of the defect in the dipole's cell, with a search for lower electronic states, in our DFT code, 3 runs (560 atoms): 91 to 103 s each on one H100.", "HSE06 single point of the host alone in the dipole's cell, with a search for lower electronic states, in our DFT code (560 atoms): 83 s on one H200.", "r²SCAN relaxation of carriers that the clean core traps, in the dipole's cell, with a search for lower electronic states, in our DFT code, 2 runs (560 atoms): 45 to 52 s each on one H200.", "HSE06 single point of carriers that the clean core traps, in the dipole's cell, with a search for lower electronic states, in our DFT code (560 atoms): 82 s on one H200.", "dielectric-dependent r²SCAN hybrid single point of the defect in the dipole's cell, with a search for lower electronic states, in our DFT code (560 atoms): 120 s on one H100.", "dielectric-dependent r²SCAN hybrid single point of the host alone in the dipole's cell, with a search for lower electronic states, in our DFT code (560 atoms): 116 s on one H200.", "r²SCAN relaxation of the host alone in the perfect supercell, with a search for lower electronic states, in our DFT code (576 atoms): 41 s on one H100.", "r²SCAN relaxation of the defect in the perfect supercell, with a search for lower electronic states, in our DFT code, 3 runs (576 atoms): 55 to 102 s each on one H100.", "HSE06 single point of the defect in the perfect supercell, with a search for lower electronic states, in our DFT code (576 atoms): 100 s on one H100.", "HSE06 single point of the host alone in the perfect supercell, with a search for lower electronic states, in our DFT code (576 atoms): 87 s on one H200.", "dielectric-dependent r²SCAN hybrid single point of the defect in the perfect supercell, with a search for lower electronic states, in our DFT code (576 atoms): 126 s on one H100.", "dielectric-dependent r²SCAN hybrid single point of the host alone in the perfect supercell, with a search for lower electronic states, in our DFT code (576 atoms): 114 s on one H200."]}